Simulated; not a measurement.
{"formula": "CaEuNCl", "space_group": "R3m", "property": "electric field gradients and quadrupole couplings", "method": {"name": "r²SCAN", "program": "dft", "known_error": "In our tests on 74 crystals, none a known magnet or with a U, 83 quadrupole couplings lay typically 10% from the measured ones, but small ones can be far off, and in four salts with nearly degenerate d orbitals Fe's Mössbauer splittings were mostly 1.6 to 3 times too large."}, "notes": ["The gradients are for atoms at rest. Vzz is the tensor's principal value of largest size. A coupling is the size of eQVzz/h, for the isotope's tabulated quadrupole moment Q (Stone, IAEA, INDC(NDS)-0833, 2021).", "Spin–orbit coupling is left out, which can move the gradients at and beside Eu. In our tests it moved some heavy elements' by next to nothing, and Bi's in Bi₂Se₃ by over half.", "We haven't compared a gradient at Eu with measurement, so the known error doesn't cover it.", "The gradients are those of the magnetic state, whose order, uneven filling of the orbitals or slight distortion can give a site a gradient or an asymmetry that the structure's symmetry forbids. Where it makes a site's atoms differ, the largest is given. An NQR line leaves out the hyperfine field of that order, which would split it.", "The remaining notes are on the crystal's structure and ground state.", "r²SCAN can make the volume of a compound of divalent Eu 5% too small.", "r²SCAN puts europium's filled 4f states too high, so the real gap may be much wider than r²SCAN's.", "r²SCAN can choose the wrong magnetic order, or give one to a crystal that really has none."], "values": {"sites": {"Ca": {"Vzz_1e21_V_per_m2": 1.38, "asymmetry": 0.0, "isotope": "43Ca", "quadrupole_coupling_size_MHz": 1.36, "highest_NQR_line_MHz": 0.291}, "Eu": {"Vzz_1e21_V_per_m2": 3.76, "asymmetry": 0.0, "isotope": "151Eu", "quadrupole_coupling_size_MHz": 82.2, "highest_NQR_line_MHz": 24.6}, "N": {"Vzz_1e21_V_per_m2": 0.96, "asymmetry": 0.0, "isotope": "14N", "quadrupole_coupling_size_MHz": 0.474, "highest_NQR_line_MHz": 0.356}, "Cl": {"Vzz_1e21_V_per_m2": 2.46, "asymmetry": 0.0, "Vzz_axis": "along c", "isotope": "35Cl", "quadrupole_coupling_size_MHz": 4.85, "highest_NQR_line_MHz": 2.43}}}, "structure": {"cell": {"a": 3.69, "c": 20.38}, "sites": [["Ca", "3a", 0, 0, 0], ["Eu", "3a", 0, 0, 0.4598], ["N", "3a", 0, 0, 0.7288], ["Cl", "3a", 0, 0, 0.2362]], "relaxed_in": "r²SCAN", "starting_structure": "a calculated one from the Open Quantum Materials Database"}, "ground_state": {"method": "r²SCAN", "program": "dft", "energy_above_hull_meV_per_atom": 10, "magnetic_order": "ferromagnetic"}, "notes_on_the_results": {"notes": ["By Löwdin's projections, Cl's p orbital along the axis of Vzz holds 1.78 electrons, and the two across it 1.83 each on average. These counts move charge from anions to cations, so they compare only between sites with like neighbours, and to about 0.03 electron. In our tests an imbalance of under 0.2 electron followed the gradient poorly."]}, "run_times": {"this_property": ["r²SCAN single point with electric field gradients (4 atoms, 512 k-points, spin-polarised): 42 s on 4 vCPUs (Intel Xeon).", "r²SCAN single point (4 atoms, 512 k-points, spin-polarised): 46 s on 4 vCPUs (Intel Xeon).", "Together these used 5.9 vCPU-minutes."]}}